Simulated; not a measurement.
{"formula": "BaPdSn2Ge", "space_group": "I4mm", "property": "optical response and colour of a metal", "method": {"name": "r²SCAN", "program": "dft", "known_error": "In our tests on 21 metals, its reflectance near 633 nm missed the measured one by 4 percentage points in the median, but by 19 to 28 in copper, TiN and AuAl₂, and in an earlier test by 38 in VN."}, "notes": ["The spectrum is that of independent particles, without local fields or spin–orbit coupling. The free electrons' damping isn't calculated, but taken as 0.1 eV. The transitions between bands are smeared by 0.1 eV, and their lifetimes, which would smooth peaks and dips, are left out.", "A reflectance is a flat surface's at normal incidence, and the colour is that of its mirror reflection in daylight. They and ε are means over polarisations. The film is free-standing and has that mean ε, and the sunlight is AM1.5G. The sphere is far smaller than the wavelength, and a value for a range is a mean over photon energy.", "The lowest plasmon is taken as the first energy at which ε₁ rises through zero with an ε₂ under 2, or under 5 if that zero is sharp. The strongest peak of energy loss can lie far higher. Over 8 eV ε₁ often grazes zero, so the plasmon can be many eV wide, and another zero could have counted. Its energy hasn't been tested against measurement."], "values": {"unscreened_plasma_energy_of_free_electrons_eV": 4.26, "least_unscreened_plasma_energy_over_polarisations_eV": 3.6, "polarisation_of_plasmon_and_onset": "across c", "lowest_plasmon_eV": 12.08, "interband_onset_eV": null, "reflectance_percent": {"450 nm": 57, "550 nm": 57, "633 nm": 53, "650 nm": 52}, "permittivity_at_633_nm": {"ε1": 4.4, "ε2": 22}, "interband_ε2": {"0.5 eV": 67, "0.75 eV": 44, "1 eV": 30, "1.25 eV": 14, "1.5 eV": 15, "2 eV": 23, "3 eV": 14, "5 eV": 5.6}, "colour_CIELAB": {"L*": 80, "a*": -3, "b*": 0, "C*": 3}, "sunlight_absorbed_by_an_opaque_piece_percent": 41, "daylight_through_a_10_nm_film_percent": 19, "width_of_hyperbolic_range_eV": 0.0, "absorption_of_a_small_sphere_in_water_um2_per_um3": {"400 to 700 nm": 14, "700 to 1350 nm": 6.1}, "mean_interband_ε2_from_800_to_2500_nm": 31}, "structure": {"cell": {"a": 4.791, "c": 11.015}, "sites": [["Ba", "2a", 0, 0, 0], ["Pd", "2a", 0, 0, 0.3596], ["Sn", "4b", 0, 0.5, 0.2452], ["Ge", "2a", 0, 0, 0.5878]], "relaxed_in": "r²SCAN", "starting_structure": "a calculated one from the Open Quantum Materials Database"}, "ground_state": {"method": "r²SCAN", "program": "dft", "energy_above_hull_meV_per_atom": 2, "magnetic_order": "none"}, "notes_on_the_results": {"notes": ["The free electrons' plasma energy is 4.26 eV (4.6 across c and 3.6 along c). The plasmon is given for light polarised across c, where the crystal conducts best. That polarisation's ε₁ first rises through zero at 1.58 eV, but with an ε₂ of 17 that is too damped to count as a plasmon. The lowest zero that is sharp, or has little loss, is the plasmon at 12.08 eV.", "Up to 8 eV, the mean ε₂ of the transitions between bands has a local peak of 24 at 2.1 eV. For light polarised across c, the ε₂ of the transitions between bands is already over 1 at 0.3 eV, the lowest energy that is looked at, so no onset is given. A clear window, in which it stays under 1 just above the plasmon, is looked for only where the plasmon lies under 5 eV.", "The absorption of a small sphere of it in water has no strong, clear peak between 0.5 and 5 eV, but rises to 91 μm² per μm³ by 5 eV. The sphere's plasmon needs ε₁ near −3.5 and a small ε₂.", "From 0.83 eV to 1.57 eV, ε₁ is negative for one polarisation and positive for another, and that is the widest of several such stretches. But to count as hyperbolic it has to be larger in size than ε₂ in both, and no such range is 0.05 eV wide. Within that stretch it comes nearest at 1.32 eV, where ε is −11 + 15i across c and 9.2 + 12i along c."]}, "run_times": {"this_property": ["r²SCAN single point with independent-particle optics (5 atoms, 512 k-points, 46 empty bands, k·p interpolation between the k-points): 12 min on 4 vCPUs (AMD EPYC)."]}}